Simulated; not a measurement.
{"formula": "BaAl2O4", "space_group": "P2_12_12_1", "property": "second-order optical susceptibility", "method": {"name": "r²SCAN perturbation theory to third order, for the electrons at low frequency with the ions held", "program": "The DFT code, with our own scripts for the figures over directions", "known_error": "In our tests on 17 crystals with gaps over 1.5 eV in r²SCAN, a main entry was typically 15% from the one measured with infrared light and at worst 3 times it, in NaNO₂, and small entries were far rougher."}, "notes": ["The response has local fields but no excitons, and keeps r²SCAN's own gap, which is about 4.7 eV on its k-mesh, though a mesh can miss the band edges.", "d is half of χ⁽²⁾, in Voigt's notation with x, y and z along a, b and c. Symmetry, and Kleinman's at low frequency, gives the entries that aren't listed, and all change sign in the inverted crystal.", "A powder's d is Kurtz and Perry's root mean square over orientations, which ignores phase matching. The largest d is a size, without its sign.", "Miller's ratio is the powder's d over the cube of the mean linear susceptibility.", "The remaining notes are on the crystal's structure and ground state.", "The gap in r²SCAN is typically 20 to 30% too narrow, by our tests."], "caution": "Some of these results are doubtful; see the notes after them.", "values": {"powder_d_pm_per_V": 0.05, "largest_d_with_pump_and_harmonic_polarised_alike_pm_per_V": 0.07, "light_polarised_for_that_d": "at θ = 55° from z and φ = 45° from x", "d_pm_per_V": {"d14": -0.06}, "refractive_indices_for_light_polarised": {"along a": 1.687, "along b": 1.692, "along c": 1.691}, "miller_ratio_pm_per_V": 0.008}, "measured": ["Measured on BaAl2O4 (P63): refractive index 1.683 (at 589 nm)."], "structure": {"cell": {"a": 5.226, "b": 8.827, "c": 9.04}, "sites": [["Ba", "4a", 0.0042, 0.004, 0.2523], ["Al", "4a", 0.0122, 0.3086, 0.9183], ["Al", "4a", 0.0154, 0.6993, 0.9166], ["O", "4a", 0.0705, 0.5038, 0.9209], ["O", "4a", 0.1416, 0.7634, 0.7482], ["O", "4a", 0.1826, 0.7734, 0.069], ["O", "4a", 0.1855, 0.775, 0.429]], "relaxed_in": "r²SCAN", "starting_structure": "a guess, made by putting other elements into another crystal's structure, and relaxing or resizing it with learned potentials"}, "ground_state": {"method": "r²SCAN", "program": "dft", "energy_above_hull_meV_per_atom": 0, "magnetic_order": "none"}, "notes_on_the_results": {"notes": ["A polar vibration, at 22 cm⁻¹, is too near zero to tell whether the crystal would distort.", "The remaining notes are on the crystal's structure and ground state.", "The crystal's relaxation began in space group P2_1 with 28 atoms in the primitive cell, and ended within 0.03 Å of the higher symmetry of space group P2_12_12_1."]}, "run_times": {"this_property": ["r²SCAN DFPT Raman tensors and χ⁽²⁾ with their ground state (28 atoms, 12 k-points, 36-point k-mesh for the density and further k-points of its own for the field's response): 1.9 min on 16 vCPUs (Intel Xeon)."]}}